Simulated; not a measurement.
{"formula": "AgInP2O7", "space_group": "P2_1/c", "property": "band gap under pressure", "method": {"name": "r²SCAN, from cells of slightly less and more volume with the shape and atoms relaxed, at 0 K", "program": "dft", "known_error": "In our tests of r²SCAN on nine mostly stiff crystals without moments, the gap's dE/d ln V was on average 1.0 eV from the measured one and its dE/dP 7 meV per GPa, though a soft crystal's error per GPa can be many times that."}, "notes": ["The remaining notes are on the crystal's structure and ground state.", "r²SCAN puts Cu's and Ag's filled d levels too high, so such a compound's gap is typically 0.8 to 1.5 eV too narrow, and can close."], "caution": "Some of these results are doubtful; see the notes after them.", "values": {"gap_slope_with_pressure_meV_per_GPa": null, "gap_slope_with_log_volume_eV": null, "least_direct_gap_slope_with_log_volume_eV": null, "hydrostatic_bulk_modulus_GPa": 74.0}, "structure": {"cell": {"a": 7.504, "b": 8.302, "c": 9.859, "beta": 111.93}, "sites": [["Ag", "4e", 0.2021, 0.0293, 0.1895], ["In", "4e", 0.2453, 0.0041, 0.7461], ["P", "4e", 0.1769, 0.7114, 0.9484], ["P", "4e", 0.4216, 0.2476, 0.0376], ["O", "4e", 0.0439, 0.5889, 0.8465], ["O", "4e", 0.1347, 0.6145, 0.3939], ["O", "4e", 0.1941, 0.7032, 0.1065], ["O", "4e", 0.3251, 0.2156, 0.8751], ["O", "4e", 0.309, 0.1334, 0.5877], ["O", "4e", 0.3785, 0.6627, 0.9368], ["O", "4e", 0.471, 0.0936, 0.1305]], "relaxed_in": "r²SCAN", "starting_structure": "a measured one from the Crystallography Open Database"}, "ground_state": {"method": "r²SCAN", "program": "dft", "energy_above_hull_meV_per_atom": 0, "band_gap_eV": 3.13, "magnetic_order": "none"}, "notes_on_the_results": {"notes": ["With 2% less and more volume (steps of 0.02 in ln V), and the shape and atoms relaxed, the pressure changes by +1.57 and −1.39 GPa, which is a bulk modulus of 74.0 GPa. Each 1% of volume changes a by 0.13%, b by 0.68% and c by 0.10%, and the angles too.", "The r²SCAN gap changes by +1 meV when squeezed and by −10 meV when stretched. Those make no single slope. The squeezed side alone gives a dE/d ln V of −0.05 eV and the stretched side −0.50, and neither counts as a result.", "The least direct gap changes by +1 meV when squeezed and by −10 meV when stretched. Those make no single slope. The squeezed side alone gives a dE/d ln V of −0.05 eV and the stretched side −0.50, and neither counts as a result."]}, "run_times": {"this_property": ["r²SCAN relaxation in a fixed cell, 7 runs (44 atoms, 72 k-points): from 22 s (1 step) to 89 s (6 steps) on 16 vCPUs, summing to 6.5 min.", "r²SCAN single point with band energies, 3 runs (44 atoms, bands at 47 k-points): from 14 s (20 k-points) to 24 s (3×3×3 k-mesh) on 16 vCPUs (AMD EPYC), summing to 57 s.", "Together these used 2.0 vCPU-hours."]}}